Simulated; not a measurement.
{"formula": "Ba4SbOTe", "space_group": "Cmcm", "property": "orbital make-up of the electronic states", "method": {"name": "r²SCAN+rVV10, with Löwdin's projections of the states", "program": "our DFT code", "known_error": "In our tests on 61 crystals, our DFT code and VASP agreed within 0.05 eV on a centre and 1 point on a share nine times in ten, but another choice of orbitals often changes a share by 10 to 60% of itself, and typically moves a centre by 0.1 eV, or by 0.3 for an early metal's d and 0.7 for a metal's p."}, "notes": ["Our DFT code projects the states on free atoms' orbitals, made orthogonal by Löwdin's method, and our own script averages over energy, so counts and shares are approximate.", "A shell's centre is the mean energy of the middle 80% of its filled states, over all its element's atoms, and its marks are the means around their 10% and 90% points. Its count includes its share of the bonds, so a formally empty shell has one too.", "What a shell has below the lowest energy that is counted, as in the 2s bands of N, O and F, is left out, so its count can be short.", "Energies are from the Fermi level, and states are counted down to −12 eV, or −17 for Ba 5p, Sb 5s and Te 5s. A shell may have gaps between its marks, so its centre is a mean and needn't be a level. Weight in a distant band can pull a mark far out, and the centre too.", "Densities of states are of both spins, and are converged to about 5%, except beside narrow peaks and in dips. Those at the Fermi level are averaged over about 0.1 eV, so beside a steep edge they take in its tail.", "The rest of the states lies in shells that aren't named, such as most elements' outer s, or in no orbital, as between the atoms. Most metals' empty p shells aren't projected on, so their neighbours' counts and shares take in part of that weight.", "The empty d shell of Ba is projected on for the shares, and not for the counts.", "The d shell of Ba is wide enough to take in part of the neighbours' states, so its weight at the Fermi level can be too high.", "These states are calculated without spin–orbit coupling, which would split Ba 5p, Sb 5p and Te 5p."], "values": {"filled_shells": {"Ba 5p": {"electrons_per_atom": 5.9, "centre_eV": -14.86, "lower_mark_eV": -15.3, "upper_mark_eV": -14.1}, "Sb 5s": {"electrons_per_atom": 1.8, "centre_eV": -9.28, "lower_mark_eV": -9.5, "upper_mark_eV": -9.2}, "Sb 5p": {"electrons_per_atom": 4.8, "centre_eV": -2.5, "lower_mark_eV": -3.0, "upper_mark_eV": -2.1}, "O 2p": {"electrons_per_atom": 5.3, "centre_eV": -4.33, "lower_mark_eV": -4.9, "upper_mark_eV": -3.6}, "Te 5s": {"electrons_per_atom": 1.9, "centre_eV": -12.18, "lower_mark_eV": -13.0, "upper_mark_eV": -12.1}, "Te 5p": {"electrons_per_atom": 5.3, "centre_eV": -3.92, "lower_mark_eV": -4.4, "upper_mark_eV": -3.5}}, "states_at_the_fermi_level_per_eV_per_atom": 0.69, "mean_states_per_eV_per_atom_in_ranges_from_the_fermi_level": {"−1.5 to 0 eV": 0.096, "−0.3 to 0 eV": 0.38, "0 to 0.3 eV": 1.1, "0 to 1.5 eV": 0.93}, "shares_at_the_fermi_level_percent": {"Ba 5d": 88, "Sb 5p": 2, "O 2p": 1, "Te 5p": 1, "the rest": 7}, "states_at_the_fermi_level_per_eV_per_atom_of_its_element": {"Ba 5d": 1.06, "Sb 5s": 0.006, "Sb 5p": 0.12, "O 2p": 0.061, "Te 5s": 0.006, "Te 5p": 0.058}}, "structure": {"cell": {"a": 7.323, "b": 18.718, "c": 7.272}, "sites": [["Ba", "4c", 0, 0.0679, 0.25], ["Ba", "4c", 0, 0.4158, 0.25], ["Ba", "8d", 0.25, 0.25, 0], ["Sb", "4c", 0, 0.8863, 0.25], ["O", "4c", 0, 0.2762, 0.25], ["Te", "4c", 0, 0.6114, 0.25]], "relaxed_in": "r²SCAN+rVV10", "starting_structure": "a calculated one from the Alexandria database"}, "ground_state": {"method": "r²SCAN+rVV10", "program": "our DFT code", "energy_above_hull_meV_per_atom": 66, "magnetic_order": "none"}, "notes_on_the_results": {"notes": ["Within 1.5 eV of the Fermi level the density of states, per eV and atom and averaged over about 0.1 eV, is highest (1.17) at +0.20 eV. Unaveraged, it is under 0.002, as in a gap or a very light band, from about −1.73 to −0.73 eV."]}, "run_times": {"this_property": ["Our DFT code, r²SCAN+rVV10 single point with density of states, 2 runs (14 atoms, 5×5×5 k-mesh, 900-point k-mesh for the density of states): 60 to 73 s each on 16 vCPUs (AMD EPYC).", "Of these, the runs added for the analysis of the shells (methods run: r²SCAN+rVV10) used 16 vCPU-minutes.", "Of these, the runs added for the analysis of the Fermi level (methods run: r²SCAN+rVV10) used 19 vCPU-minutes.", "A calculation may also rest on runs that weren't added for it."]}}